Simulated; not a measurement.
{"material": "amorphous SiO₂/largely crystalline HfO₂ with an oxide layer of 75% Nd and 25% Mo", "family": "dipole layers between amorphous silica and largely crystalline hafnia", "design": {"dopant": "Nd", "codopant": "Mo", "share": 25}, "added_cations_1e14_per_cm2": {"Mo": 1.81, "Nd": 5.44}, "method": "Learned potentials made this structure. NEP89 quenched the two films, and PET-MAD relaxed them, and then, with every mass set to 25 u, melted the middle of the stack at 5000 K, held it at 3200 K for 4.5 ps, cooled it to 1400 K in 9 ps and then to 100 K, and relaxed it. r²SCAN in our DFT code at 500 eV (PAW, Γ point, dipole correction) then relaxed it for up to 12 steps, towards 0.12 eV/Å. Atoms tagged 0 stayed where the potentials put them, and those tagged 2 moved as one body. The undoped stacks' and crystalline oxides' values were calculated beforehand in our DFT code, with the same PAW files. A threshold shift is the vacuum step of a blank, which is the same stack with a layer of HfO₂, less this stack's. The learned potential is poor for open 4f shells, so it melted La in place of Nd, and only the DFT relaxation tells the two apart. There Nd is trivalent, with its 4f electrons held in the core, so their levels are left out of the gap.", "check_against_measurements": "This method missed its check: for six elements, differences between mean shifts were 0.32 V off, where 0.25 was allowed and predicting no change gives 0.44. That supports a large change's direction, and not its size. The other quantities are unchecked. No measured shift was compared for Mo. No measured shift was compared for Nd.", "limits": "There is no silicon channel, gate metal or fixed charge, and the layer was put at the interface by hand. The potentials have no explicit long-range electrostatics. PET-MAD's energies favour large dipoles more than r²SCAN's do, so it probably exaggerates differences between layers. The slab's free faces can set its gap. The melt's height is fixed by an assumed volume for each oxide, which the added thickness mostly repeats.", "note": "This is one small glass. Its step scatters from glass to glass by 0.6 to 1.2 V, depending on the layer, so only the mean of many is a prediction. A state's shares are as our DFT code divides it among the atoms, and another division would give other shares.", "caution": "Some of these results are doubtful; see the notes after them.", "zero_of_the_shifts": "The blank only adds HfO₂ to HfO₂, which should shift nothing, yet its vacuum step lies 0.26 ± 0.05 V from that of the stack with no layer, for an unknown cause. So the zero of these shifts is unsure by about that much, and those from the blank were mostly more negative than the measured ones.", "threshold_shift_of_all_cells_V": {"mean": -0.444, "standard_error": 0.076, "cells": 126, "mean_from_the_stack_with_no_layer": -0.181}, "r2SCAN": {"vacuum_step_hafnia_less_silica_eV": -0.508, "slab_gap_eV": 2.413, "highest_filled_state_shares": {"O": 0.96, "Si": 0.0, "Hf": 0.04, "Nd": 0.0, "Mo": 0.0}, "lowest_empty_state_shares": {"O": 0.36, "Si": 0.0, "Hf": 0.03, "Nd": 0.01, "Mo": 0.59}, "threshold_shift_V": -1.109, "largest_force_left_eV_per_angstrom": 0.119, "dopants": {"Mo": {"effective_coordination_number": 4.25, "oxygen_bond_angstrom": 1.797, "share_of_its_oxygens_on_Si": 0.0, "share_of_its_oxygens_on_Hf": 0.56}, "Nd": {"effective_coordination_number": 5.55, "oxygen_bond_angstrom": 2.404, "share_of_its_oxygens_on_Si": 0.27, "share_of_its_oxygens_on_Hf": 0.67}}, "Si_O_Si_bridges": 45, "oxygens_on_one_Si": 6, "O_O_bonds": 0}, "structure_from_the_learned_potentials": {"cell_angstrom": [10.5, 10.5, 30.0], "elements": "O O O O Si O Si O O O O O Si O O Si Si Si O Si Si O O O Si O Si O O Si O O O Si O O O O O Si Si O O Si O O O O O Si Si O O O O O O Si Si O Si O O O Si Si O O Si O O Si O O Hf Hf O O O O O O O O O Hf Hf O Hf O Hf Hf Hf Hf O O Hf O Hf O O O O O O O O Hf Hf O Hf Hf Hf O O O Hf O O O O O O Hf O Hf O O O O O O Hf Hf O O O Hf O O O O Hf Hf O Nd Nd O Mo Mo O Nd O O Nd Nd O O O O Nd O O O O O O", "tags": "10110000110111101011100100001110110111110001000101110100000011100101001011211212112221121211122221221211121222221122222121121111121221211112221211111111111111111111111", "positions_angstrom": [[4.343, 7.929, 10.417], [8.443, 6.073, 7.969], [4.933, 3.071, 12.452], [5.285, 9.975, 11.96], [9.724, 2.888, 8.451], [2.887, 0.908, 8.155], [4.263, 3.494, 7.123], [10.034, 6.24, 5.96], [0.717, 9.427, 10.276], [0.754, 1.292, 11.756], [4.219, 4.968, 6.456], [7.847, 5.682, 10.486], [3.554, 1.804, 9.358], [4.691, 5.343, 10.639], [10.236, 6.381, 10.423], [7.697, 0.242, 5.98], [1.649, 2.631, 11.766], [8.454, 5.959, 6.336], [6.966, 1.514, 11.258], [0.96, 5.731, 11.349], [4.953, 4.707, 12.087], [3.634, 6.554, 8.318], [2.22, 6.694, 6.154], [9.117, 0.078, 11.529], [1.938, 1.7, 7.069], [7.77, 4.581, 5.746], [6.352, 8.117, 6.24], [4.83, 7.526, 6.096], [6.457, 5.078, 12.603], [5.932, 0.374, 10.781], [2.358, 2.679, 13.261], [3.028, 2.708, 6.367], [8.912, 8.749, 9.114], [9.121, 5.681, 9.439], [8.655, 2.882, 7.263], [9.164, 2.017, 9.739], [3.783, 4.975, 13.234], [0.968, 6.346, 12.808], [2.735, 2.229, 10.658], [8.602, 1.646, 11.228], [7.491, 9.409, 8.624], [9.236, 10.458, 5.537], [0.541, 7.594, 8.054], [0.253, 10.264, 11.612], [6.641, 9.567, 5.508], [3.904, 3.24, 8.715], [10.012, 4.357, 9.085], [6.761, 9.786, 9.961], [6.643, 8.289, 7.823], [3.721, 6.512, 9.931], [3.773, 3.354, 13.643], [4.086, 7.94, 13.04], [7.672, 0.173, 7.615], [0.452, 9.378, 12.924], [0.144, 10.117, 7.822], [0.609, 8.67, 5.653], [5.844, 3.1, 6.952], [0.024, 8.908, 8.902], [0.727, 7.261, 6.454], [7.322, 1.73, 5.428], [7.427, 6.263, 11.96], [0.973, 4.058, 11.439], [2.275, 6.191, 10.509], [1.306, 0.767, 5.897], [0.179, 10.134, 6.191], [5.025, 8.348, 11.849], [0.671, 2.4, 7.87], [8.503, 6.59, 13.087], [3.73, 6.478, 6.72], [7.495, 7.1, 5.694], [4.846, 1.003, 9.813], [7.357, 3.101, 6.335], [7.472, 5.824, 20.375], [7.351, 1.985, 20.926], [7.289, 7.107, 24.144], [0.036, 3.559, 20.025], [8.988, 8.567, 15.658], [8.437, 1.858, 24.571], [7.418, 8.446, 20.549], [8.763, 3.609, 22.758], [10.174, 1.838, 20.938], [8.704, 4.196, 15.913], [3.186, 5.354, 24.569], [0.789, 3.605, 22.566], [0.75, 8.857, 24.524], [8.853, 2.798, 17.3], [1.798, 8.429, 18.057], [8.438, 8.856, 24.572], [6.879, 3.8, 20.472], [6.038, 3.61, 22.559], [0.398, 0.006, 20.295], [3.519, 3.027, 19.644], [9.128, 7.198, 20.071], [7.289, 3.608, 24.145], [3.192, 8.861, 24.568], [5.996, 8.859, 24.513], [4.628, 8.86, 23.038], [6.963, 9.989, 17.053], [9.88, 8.858, 23.049], [3.192, 1.858, 24.568], [3.581, 4.695, 17.568], [3.508, 3.608, 22.751], [4.582, 8.678, 20.926], [0.557, 7.142, 19.093], [9.948, 8.836, 20.982], [3.513, 7.108, 22.758], [2.078, 1.327, 19.675], [4.628, 1.86, 23.038], [7.292, 0.106, 24.145], [0.748, 1.859, 24.526], [9.88, 1.859, 23.05], [2.042, 3.606, 24.148], [3.733, 10.365, 19.95], [3.696, 2.171, 17.83], [8.761, 7.111, 22.753], [5.992, 5.358, 24.516], [2.042, 7.108, 24.149], [6.039, 7.106, 22.557], [0.791, 7.11, 22.565], [4.688, 5.481, 20.894], [3.512, 0.11, 22.752], [8.689, 7.737, 18.174], [8.536, 3.659, 19.15], [2.047, 0.107, 24.15], [3.173, 9.945, 18.06], [5.879, 7.15, 20.376], [3.323, 7.091, 18.616], [2.018, 9.185, 20.285], [5.652, 0.065, 19.383], [0.744, 5.362, 24.517], [0.279, 2.902, 18.097], [8.434, 5.36, 24.568], [4.626, 5.357, 23.04], [7.172, 0.06, 20.514], [5.996, 1.86, 24.512], [5.528, 3.558, 19.038], [10.076, 5.413, 20.871], [9.028, 9.75, 17.383], [9.497, 1.042, 16.504], [8.765, 0.108, 22.759], [0.79, 0.107, 22.569], [6.04, 0.107, 22.559], [5.182, 3.248, 16.967], [9.876, 5.361, 23.044], [1.971, 4.218, 20.007], [2.136, 6.51, 20.668], [8.607, 8.862, 13.472], [8.774, 0.118, 19.27], [6.148, 9.948, 15.468], [4.419, 6.261, 17.332], [0.445, 9.988, 18.256], [2.109, 7.818, 14.072], [8.866, 2.617, 12.478], [5.88, 7.008, 18.243], [1.763, 1.148, 17.137], [7.412, 2.961, 14.124], [4.316, 1.785, 20.928], [1.442, 8.534, 16.164], [6.391, 8.273, 14.914], [5.849, 5.151, 16.475], [7.863, 6.559, 16.401], [6.892, 2.362, 16.564], [4.495, 10.41, 15.518], [4.369, 2.993, 15.072], [7.119, 0.438, 14.285], [3.868, 7.066, 15.925], [6.533, 7.643, 11.852]]}, "structure_after_r2SCAN": {"cell_angstrom": [10.5, 10.5, 30.0], "elements": "O O O O Si O Si O O O O O Si O O Si Si Si O Si Si O O O Si O Si O O Si O O O Si O O O O O Si Si O O Si O O O O O Si Si O O O O O O Si Si O Si O O O Si Si O O Si O O Si O O Hf Hf O O O O O O O O O Hf Hf O Hf O Hf Hf Hf Hf O O Hf O Hf O O O O O O O O Hf Hf O Hf Hf Hf O O O Hf O O O O O O Hf O Hf O O O O O O Hf Hf O O O Hf O O O O Hf Hf O Nd Nd O Mo Mo O Nd O O Nd Nd O O O O Nd O O O O O O", "tags": "10110000110111101011100100001110110111110001000101110100000011100101001011211212112221121211122221221211121222221122222121121111121221211112221211111111111111111111111", "positions_angstrom": [[4.303, 8.024, 10.317], [8.443, 6.073, 7.969], [4.861, 3.075, 12.161], [5.251, 9.988, 11.921], [9.724, 2.888, 8.451], [2.887, 0.908, 8.155], [4.263, 3.494, 7.123], [10.034, 6.24, 5.96], [0.719, 9.43, 10.263], [0.713, 1.261, 11.769], [4.219, 4.968, 6.456], [7.85, 5.684, 10.486], [3.559, 1.796, 9.343], [4.709, 5.432, 10.548], [10.242, 6.384, 10.396], [7.697, 0.242, 5.98], [1.61, 2.593, 11.711], [8.454, 5.959, 6.336], [6.946, 1.533, 11.219], [0.945, 5.691, 11.321], [4.916, 4.723, 11.96], [3.634, 6.554, 8.318], [2.22, 6.694, 6.154], [9.077, 0.084, 11.468], [1.938, 1.7, 7.069], [7.77, 4.581, 5.746], [6.352, 8.117, 6.24], [4.83, 7.526, 6.096], [6.405, 5.057, 12.541], [5.921, 0.385, 10.756], [2.342, 2.637, 13.185], [3.028, 2.708, 6.367], [8.91, 8.743, 9.106], [9.117, 5.678, 9.438], [8.655, 2.882, 7.263], [9.159, 2.008, 9.712], [3.754, 4.928, 13.113], [0.875, 6.2, 12.811], [2.68, 2.141, 10.611], [8.581, 1.666, 11.201], [7.491, 9.409, 8.624], [9.236, 10.458, 5.537], [0.541, 7.594, 8.054], [0.201, 10.248, 11.589], [6.641, 9.567, 5.508], [3.904, 3.24, 8.715], [10.012, 4.357, 9.085], [6.77, 9.792, 9.962], [6.643, 8.289, 7.823], [3.693, 6.58, 9.916], [3.784, 3.294, 13.441], [4.009, 7.9, 12.906], [7.672, 0.173, 7.615], [0.335, 9.313, 12.868], [0.144, 10.117, 7.822], [0.609, 8.67, 5.653], [5.844, 3.1, 6.952], [0.024, 8.908, 8.902], [0.727, 7.261, 6.454], [7.322, 1.73, 5.428], [7.368, 6.266, 11.94], [0.983, 4.022, 11.329], [2.268, 6.236, 10.535], [1.306, 0.767, 5.897], [0.179, 10.134, 6.191], [4.974, 8.368, 11.774], [0.671, 2.4, 7.87], [8.376, 6.628, 13.116], [3.73, 6.478, 6.72], [7.495, 7.1, 5.694], [4.864, 1.001, 9.754], [7.357, 3.101, 6.335], [7.233, 5.66, 20.012], [7.19, 1.779, 20.637], [7.02, 6.937, 23.76], [-0.088, 3.432, 19.726], [8.816, 8.587, 15.379], [8.168, 1.688, 24.187], [7.183, 8.27, 20.191], [8.494, 3.439, 22.374], [9.967, 1.691, 20.571], [8.542, 4.213, 15.57], [2.918, 5.184, 24.185], [0.52, 3.435, 22.182], [0.481, 8.687, 24.14], [8.79, 2.801, 16.962], [1.599, 8.304, 17.732], [8.169, 8.686, 24.188], [6.787, 3.597, 20.17], [5.769, 3.44, 22.175], [0.151, -0.151, 19.964], [3.346, 2.969, 19.304], [8.897, 7.04, 19.681], [7.02, 3.438, 23.761], [2.924, 8.691, 24.184], [5.728, 8.689, 24.129], [4.36, 8.69, 22.654], [6.781, 10.014, 16.789], [9.612, 8.688, 22.665], [2.923, 1.688, 24.183], [3.486, 4.582, 17.318], [3.239, 3.438, 22.366], [4.335, 8.513, 20.547], [0.343, 7.011, 18.738], [9.716, 8.662, 20.611], [3.244, 6.938, 22.374], [1.857, 1.235, 19.317], [4.359, 1.69, 22.654], [7.023, -0.064, 23.761], [0.479, 1.689, 24.142], [9.611, 1.689, 22.666], [1.773, 3.436, 23.764], [3.515, 10.252, 19.598], [3.523, 2.115, 17.477], [8.492, 6.941, 22.369], [5.723, 5.188, 24.132], [1.773, 6.938, 23.765], [5.77, 6.936, 22.173], [0.522, 6.94, 22.18], [4.35, 5.365, 20.505], [3.243, -0.06, 22.367], [8.462, 7.612, 17.794], [8.406, 3.486, 18.838], [1.778, -0.063, 23.766], [2.962, 9.837, 17.718], [5.631, 6.985, 20.004], [3.112, 6.968, 18.273], [1.801, 9.05, 19.923], [5.429, -0.076, 19.052], [0.475, 5.192, 24.133], [0.194, 2.899, 17.753], [8.166, 5.19, 24.184], [4.357, 5.187, 22.656], [6.932, -0.13, 20.198], [5.727, 1.69, 24.128], [5.406, 3.397, 18.779], [9.844, 5.252, 20.503], [8.84, 9.69, 17.094], [9.394, 1.002, 16.25], [8.496, -0.062, 22.375], [0.522, -0.063, 22.185], [5.771, -0.063, 22.175], [5.102, 3.18, 16.739], [9.607, 5.191, 22.66], [1.806, 4.153, 19.698], [1.925, 6.417, 20.309], [8.448, 8.929, 13.274], [8.57, -0.058, 18.995], [6.007, 9.937, 15.197], [4.253, 6.178, 16.998], [0.244, 9.871, 17.929], [2.005, 7.769, 13.889], [8.846, 2.649, 12.419], [5.678, 6.981, 17.875], [1.548, 1.056, 16.923], [7.232, 2.904, 13.978], [4.076, 1.649, 20.56], [1.226, 8.457, 15.855], [6.271, 8.255, 14.652], [5.719, 5.082, 16.171], [7.692, 6.531, 15.944], [6.834, 2.329, 16.316], [4.358, 10.406, 15.21], [4.564, 2.87, 14.749], [7.032, 0.429, 14.042], [3.645, 6.926, 15.572], [6.478, 7.644, 11.757]]}, "notes_on_the_results": {"known_limit": "Where our DFT code holds a lanthanide's 4f shell in the core, it uses pslibrary's PAW files with an added f projector. That projector was set by agreement with VASP, so a repeat in VASP isn't wholly independent. "}, "run_times": ["melt and quench of 2 cells with the learned potential PET-MAD, 64 runs (167 atoms): 3,159 to 6,174 s each on 4 vCPUs (AMD EPYC).", "r²SCAN relaxation in our DFT code, 128 runs (167 atoms): 173 to 892 s each on 16 vCPUs (AMD EPYC, Intel Xeon).", "HSE06 single point in our DFT code, 4 runs (167 atoms): 528 to 905 s each on 16 vCPUs (AMD EPYC)."]}